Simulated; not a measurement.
{"formula": "BaPb2Sb2", "space_group": "R-3m", "property": "plasma frequency and Fermi velocity", "method": {"name": "r²SCAN+rVV10", "program": "The DFT code and BoltzTraP2 26.3.1", "known_error": "In our tests on 28 metals, its plasma frequencies missed the measured ones by 13% in the median and were mostly too high, most of all in the magnets Fe and FeSn, at 1.7 and 2.6 times the measured."}, "caution": "Some of these results are doubtful; see the notes after them.", "values": {"plasma_frequency_eV": null, "rms_fermi_velocity_1e5_m_per_s": null, "resistivity_times_mean_free_path_1e-16_ohm_m2": null}, "structure": {"cell": {"a": 4.645, "c": 29.149}, "sites": [["Ba", "3a", 0, 0, 0], ["Pb", "6c", 0, 0, 0.2077], ["Sb", "6c", 0, 0, 0.409]], "relaxed_in": "r²SCAN+rVV10", "starting_structure": "a calculated one from the Alexandria database"}, "ground_state": {"method": "r²SCAN+rVV10", "program": "dft", "energy_above_hull_meV_per_atom": 0, "magnetic_order": "none"}, "notes_on_the_results": {"notes": ["BoltzTraP2 interpolated the bands from 319 irreducible k-points. The sums over the Fermi surface are at 300 K, without spin–orbit coupling. The plasma frequency is Drude's, unscreened. All electrons are taken to have one mean free path λ, which isn't calculated. Correlations that make electrons heavier are left out. The figures below failed a check, so they are only a guide, and aren't given as values.", "The plasma frequency is 0.20 eV in the ab plane and 0.05 along c, with a root mean square of 0.16. The root-mean-square velocity is 2.62 × 10⁵ m/s. On their own k-mesh, these sums have 0.005 states per eV and atom at the Fermi level.", "The resistivity times λ is 3700 × 10⁻¹⁶ Ω m² in the ab plane and 32000 along c, with a harmonic mean of 5200. A product of over 999 isn't given as a value, since it is only rough, and the k-mesh's noise can make it far too low.", "With under 0.02 states per eV and atom at the Fermi level the sums are unsure, since the k-meshes may miss or misjudge such small pockets of carriers. The valence and conduction bands overlap by next to nothing, if at all, so the number of carriers depends strongly on the temperature.", "A plasma frequency under 0.2 eV may be mostly the k-mesh's noise.", "The remaining notes are on the crystal's structure and ground state.", "The ground state's bands, in r²SCAN+rVV10, touch or overlap only slightly, and that functional can close a real gap."]}, "run_times": {"this_property": ["r²SCAN+rVV10 single point with band energies (5 atoms, 338 k-points, bands at 50 k-points): 17 s on 4 vCPUs (Intel Xeon).", "r²SCAN+rVV10 single point with band energies, 4 runs (5 atoms, 338 k-points): from 8 s (bands at 144 k-points) to 13 s (bands at 320 k-points) on 16 vCPUs (Intel Xeon), summing to 43 s.", "BoltzTraP2, band interpolation and Boltzmann transport, 3 runs (5 atoms, 2 bands): from 2 s (50 irreducible k-points) to 4 s (319 irreducible k-points) on 4 vCPUs (AMD EPYC), summing to 8 s.", "Together these used 13 vCPU-minutes."]}}